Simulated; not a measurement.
{"material": "amorphous Ta₈₀Hf₁₃Sc₇ oxide", "nominal_atomic_percent": {"Hf": 3.86, "O": 70.28, "Sc": 2.08, "Ta": 23.77}, "how_its_cells_were_made": "The learned potential PET-MAD-S 1.6 cooled 6 melts of about 101 atoms (starting temperature 4200 to 4400 K) at 93 to 98 K/ps, with its pressure corrected to DFT's, to 45% of their starting temperature, and then to 300 K in a few ps. VASP, in r²SCAN+rVV10 without spin, then relaxed each glass's atoms and volume at 0 K. Springs kept the hot anions from pairing. So fast a quench leaves more disorder than a real glass has, and the composition may really crystallise or unmix.", "cell": "Number 2 of 6. One cell's values scatter about the glass's.", "atoms_in_the_cell": {"Hf": 4, "O": 71, "Sc": 2, "Ta": 24}, "structure": {"method": "A learned potential's quench, last relaxed in r²SCAN+rVV10 by our DFT code.", "cubic_cell_side_angstrom": 11.323, "positions_angstrom": {"Hf": [[7.01, 2.59, 1.66], [11.03, 0.77, 8.5], [4.27, 8.44, 7.08], [10.77, 7.56, 8.17]], "O": [[10.91, 6.73, 4.48], [6.12, 4.24, 1.26], [3.33, 2.34, 7.98], [2.62, 6.62, 4.69], [3.31, 5.31, 10.4], [5.39, 0.43, 7.21], [8.71, 4.49, 10.38], [1.06, 11.05, 9.42], [2.04, 4.44, 2.49], [2.33, 1.66, 2.25], [10.75, 5.85, 9.23], [9.66, 8.65, 6.74], [2.73, 9.24, 8.04], [9.38, 11.18, 11.06], [11.2, 2.97, 2.72], [2.41, 2.71, 11.15], [1.29, 9.6, 5.08], [7.62, 6.08, 2.52], [7.53, 9.98, 9.95], [6.01, 0.5, 9.74], [7.47, 2.04, 8.42], [5.47, 8.8, 8.67], [8.63, 7.05, 8.24], [7.58, 2.52, 3.55], [9.21, 0.87, 2.37], [3.9, 8.54, 10.58], [7.81, 0.51, 5.78], [11.03, 11.14, 6.72], [10.2, 9.35, 1.13], [3.83, 10.62, 2.78], [10.43, 9.01, 9.5], [1.7, 4.31, 8.82], [0.46, 2.31, 7.48], [9.01, 3.39, 1.59], [0.82, 7.39, 6.76], [9.45, 4.48, 4.15], [5.93, 9.95, 0.67], [1.88, 1.07, 5.37], [4.82, 5.21, 5.19], [2.23, 3.97, 5.48], [1.16, 6.47, 0.5], [8.51, 7.53, 11.12], [6.0, 6.66, 11.23], [5.42, 1.32, 1.79], [4.89, 0.93, 4.69], [4.09, 3.13, 3.59], [4.06, 6.5, 7.65], [4.3, 5.68, 2.53], [7.86, 1.92, 11.23], [0.43, 11.12, 2.84], [1.31, 9.21, 0.18], [7.54, 5.58, 6.38], [9.12, 11.26, 8.26], [7.38, 9.51, 6.4], [11.24, 1.58, 0.58], [0.13, 4.11, 11.3], [4.74, 9.61, 5.55], [9.93, 10.32, 4.64], [8.42, 7.45, 4.64], [10.43, 1.58, 4.78], [6.64, 10.41, 3.67], [5.6, 3.51, 7.08], [1.25, 8.15, 2.91], [5.51, 7.89, 2.55], [9.83, 1.97, 9.64], [5.03, 2.99, 9.8], [1.39, 7.48, 9.39], [6.12, 5.69, 8.81], [10.24, 6.81, 1.96], [6.0, 7.44, 6.42], [3.67, 10.92, 10.1]], "Sc": [[7.76, 6.12, 9.87], [4.58, 6.74, 9.71]], "Ta": [[5.32, 9.99, 10.18], [4.04, 1.32, 3.02], [2.03, 2.51, 6.56], [9.09, 10.54, 6.33], [9.3, 6.23, 3.48], [1.28, 3.07, 1.53], [5.72, 5.45, 6.86], [1.09, 5.72, 10.04], [0.34, 11.21, 4.76], [9.12, 9.2, 10.76], [0.41, 7.95, 1.36], [10.51, 0.08, 1.41], [1.11, 7.67, 4.93], [7.99, 0.71, 9.75], [5.94, 6.1, 1.7], [9.74, 3.22, 11.14], [3.21, 3.5, 9.75], [9.49, 2.64, 3.58], [5.62, 2.04, 8.21], [2.26, 9.59, 9.85], [7.92, 7.55, 6.46], [5.43, 9.71, 2.47], [6.03, 11.01, 5.53], [3.39, 4.89, 3.98]]}}, "density": {"method": "The volume that VASP's r²SCAN+rVV10 gave after the learned potential's quench.", "known_error": "It was 4% from the measured density (root mean square) in 45 oxide glasses and dense films.", "g_per_cm3": 7.19}, "thermal_conductivity": {"method": "Calculated by the harmonic theory of Allen and Feldman, in r²SCAN+rVV10 without spin, by our plane-wave PAW DFT code. That relaxed the cell's atoms again at its volume, to 0.003 eV/Å, and found its force constants by perturbation theory, at 500 eV and Γ. They were interpolated to 4×4×4 wavevectors, with the long-ranged forces of the Born charges. A mode's diffusivity sums its couplings to the others by the heat flux, and we gave that sum's delta function a Gaussian's standard deviation of 1.1 meV, which is four spacings of the lower half of the modes. The modes have Bose–Einstein statistics, and the structure is frozen at every temperature. Anharmonicity, the long free paths of sound waves, any electrons' heat and a film's interfaces are left out.", "known_error": "It usually reads low, and it failed its check on films. For about 55 bulk oxide glasses at room temperature, it gave a median 0.8 of the measured value, and 0.65 to 1.1 for eight in ten. About a quarter of those were measured as diffusivities, which we multiplied by our own heat capacities. For 19 oxide and nitride films the median was 0.8 too, but that range was 0.5 to 1.6, and it predicted the changes between one laboratory's films no better than assuming none. In–Zn and In–Ga–Zn oxides read 0.45 to 0.75, and no oxide of Hf or Zr could be checked. Other temperatures are nearly unchecked, and the cold values can be much lower still, as Si₃N₄'s was at 100 K.", "at_300_k_w_per_m_k": 0.602, "along_x_y_and_z_at_300_k_w_per_m_k": [0.618, 0.614, 0.575], "by_temperature_w_per_m_k": {"100 K": 0.327, "150 K": 0.431, "200 K": 0.506, "250 K": 0.561, "300 K": 0.602, "400 K": 0.657, "500 K": 0.689, "600 K": 0.709}}, "dielectric_response": {"method": "Perturbation theory in r²SCAN+rVV10 by our DFT code, on a shifted 2×2×2 mesh, with the ions' part from the harmonic modes at Γ. One soft mode can dominate that part in a cell.", "known_error": "These weren't themselves checked against measurements. In 356 oxide cells both constants were a median 2% above those of a method in VASP, whose static constant erred by about 25% against measured oxides. That one was 1.6 to 1.8 times too high for five of nine films with much La or Zr, and only 0.4 to 0.6 of the four highest measured constants, those of Nb₂O₅, SrTa₂O₆, LaLuO₃ and a bismuth borate.", "electronic_dielectric_constant": 4.06, "static_dielectric_constant": 15.6, "mean_born_charges_e": {"Hf": 4.98, "O": -2.42, "Sc": 3.93, "Ta": 6.01}}, "run_times": ["r²SCAN+rVV10 relaxation, perturbation theory with a field and Allen–Feldman sums in our DFT code (101 atoms): 704 s on 16 vCPUs (AMD EPYC)."]}